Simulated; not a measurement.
{"formula": "Cs3NbF8", "space_group": "P6_3mc", "property": "refractive index and optical absorption", "method": {"name": "r²SCAN by independent particles, moved to HSE06's gap, without excitons, local fields, phonons or spin–orbit coupling", "program": "dft", "known_error": "In our tests on 54 crystals with direct gaps over 1.2 eV, it missed the refractive index measured below the gap by 3% on average, while Abbe numbers were about a quarter too high, and absorption near the edge was often only half the measured."}, "notes": ["The onsets share the error of HSE06's gap. We have no test on such crystals, and in our tests on other compounds of early transition metals HSE06 was usually wider than the measured gap, mostly an edge of absorption, by 0.4 to 1.0 eV.", "The remaining notes are on the crystal's structure and ground state.", "The gap of a halide in r²SCAN is typically 25 to 35% too narrow, by our tests."], "values": {"refractive_index_at_long_wavelengths": 1.54, "electronic_permittivity": 2.37, "refractive_index_at_589_nm": 1.55, "refractive_index_at_589_nm_by_polarisation": {"across c": 1.55, "along c": 1.56}, "birefringence_at_long_wavelengths": 0.009, "birefringence_at_589_nm": 0.009, "abbe_number": 67, "onset_of_direct_absorption_at_1_per_μm_eV": 5.35, "onset_above_band_gap_eV": 0.15, "onset_of_direct_absorption_at_10_per_μm_eV": 7.6, "direct_absorption_at_589_nm_per_μm": 0, "efficiency_of_an_ideal_solar_cell_0.5_μm_thick_by_direct_absorption_percent": 0.0}, "structure": {"cell": {"a": 8.955, "c": 6.939}, "sites": [["Cs", "6c", 0.1588, 0.8412, 0], ["Nb", "2b", "1/3", "2/3", 0.4961], ["F", "2a", 0, 0, 0.2534], ["F", "2b", "1/3", "2/3", 0.7791], ["F", "6c", 0.2113, 0.7887, 0.5675], ["F", "6c", 0.4298, 0.5702, 0.3116]], "relaxed_in": "r²SCAN", "starting_structure": "a guess, made by putting other elements into another crystal's structure, and relaxing or resizing it with learned potentials"}, "ground_state": {"method": "r²SCAN", "program": "dft", "energy_above_hull_meV_per_atom": 0, "magnetic_order": "none"}, "notes_on_the_results": {"notes": ["Every transition is moved up by 1.42 eV, which makes the least direct gap 5.22 eV, as in HSE06. That is also its band gap, to within 0.02 eV.", "The transition across r²SCAN's least direct gap, at Γ, is forbidden or nearly so: its Kane energy 2|p|²/m is under 0.01 eV. The first transition at that point whose mean Kane energy is 1 eV or more lies 2.59 eV higher.", "Some polarisation reaches 1 per μm at 5.26 eV, and at 5.36 eV all of them do, a spread of 0.10 eV. By axis, it is first reached at 5.36 eV across c and 5.26 eV along c. In between, the strongest absorption falls back to 1.1 per μm, at 5.33 eV.", "Up to 12 eV, the mean ε₂, smoothed by 0.1 eV, has 7 peaks, of which the lowest in energy and the most prominent are 1.6 at 7.8 eV, 2.5 at 8.3 eV, 2.7 at 10.6 eV and 4.1 at 11.7 eV."]}, "run_times": {"this_property": ["HSE06 single point with band energies (24 atoms, 3×3×3 k-mesh, bands at 5 k-points): 79 s on 16 vCPUs (Intel Xeon).", "r²SCAN single point with independent-particle optics (24 atoms, 4×4×4 k-mesh, 199 bands, k·p interpolation between the k-points): 1.9 min on 4 vCPUs (Intel Xeon).", "r²SCAN single point with independent-particle optics (24 atoms, 4×4×4 k-mesh, 1 k-point for the optics, 59 empty bands): 68 s on 4 vCPUs (Intel Xeon).", "Together these used 33 vCPU-minutes."]}}